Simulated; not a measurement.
{"material": "amorphous Si₅₂Al₄₈ oxynitride with 8% N", "family": "silicate glasses and oxynitrides", "design": {"base": "Al", "second": "Si", "second_percent": 52, "third": null, "third_percent": 0, "fourth": null, "fourth_percent": 0, "nitrogen": 8}, "nominal_atomic_percent": {"Al": 17.83, "N": 5.03, "O": 57.83, "Si": 19.31}, "method": "One cell of this glass, which learned potentials quenched from the melt and DFT then relaxed. One cell's values scatter about the glass's. Springs kept the hot anions from pairing. So fast a quench leaves more disorder than a real glass has, and the composition may really crystallise or unmix. VASP then calculated the cells in r²SCAN+rVV10 at one k-point, without spin. A cell counts as relaxed if no force is over 0.15 eV/Å. A learned potential proposes how the ions follow a strain or a field, and directions in which it slides are pinned. That can leave one cell's modulus a fifth too high. The moduli are Voigt's averages, an upper bound. Neighbours are counted within 1.32 times the cation's usual distance to its three nearest anions, and their means are over the cations. The mean bond length averages each kind of bond's median. The formation energy is from the elements' crystals and molecules, whose runs had their own cutoff and k-meshes, with no correction. The electrons' responses are plain r²SCAN's. The spectrum is of independent electrons on a finer mesh, with the empty bands raised by HSE06's shift. Tauc's line is fitted where α is 30,000 to 200,000 per cm, and no gap is given where it ends well below the cells' lowest transitions. The index is at 633 nm, from ε∞ in a finite field, with that spectrum's dispersion.", "check_against_measurements": {"summary": "Against measurements on dense films and bulk glasses of oxides and oxynitrides, this method's mean error, and its root-mean-square error in a change, were: density 1% low and 5% (45 cases); Young's modulus 18% low and 21% (29 cases); index 1% high and 3% (34 cases); dielectric constant κ 3% low and 37% (76 cases); Tauc gap 13% low and 23% (31 cases, and 1 with no value). Over amorphous materials of all sorts, they were 1% high and 2% for 50 bond lengths, and 1% high and 13% for 53 coordination numbers. No formation energy or thermal conductivity was compared.", "properties": {"density": {"bar": "met", "least_change_taken_as_resolved": "12%"}, "Young's modulus": {"bar": "missed, with an error in a change of 21% (23% among films), against a bar of 11% and 64% for predicting no change", "least_change_taken_as_resolved": "26%"}, "refractive index": {"bar": "missed, with an error in a change of 4.1% among films, against a bar of 3.5% and 19% for predicting no change", "least_change_taken_as_resolved": "7%"}, "dielectric constant κ": {"bar": "missed, with an error in a change of 37% (45% among films), against a bar of 15% and 90% for predicting no change", "least_change_taken_as_resolved": "57%"}, "Tauc gap": {"bar": "missed, with an error in a change of 23%, against a bar of 9% and 39% for predicting no change", "least_change_taken_as_resolved": "26%"}, "mean bond length": {"bar": "missed, with an error in a change of 2.7% among films, against a bar of 2% and 22% for predicting no change", "least_change_taken_as_resolved": "4%"}, "mean coordination number": {"bar": "missed, with an error in a change of 13% (15% among films), against a bar of 10% and 69% for predicting no change", "least_change_taken_as_resolved": "17%"}}}, "atoms_in_the_cell": {"Al": 17, "N": 5, "O": 56, "Si": 19}, "density_g_per_cm3": 2.849, "youngs_modulus_gpa": 125.297, "mean_coordination": 4.25, "mean_bond_length_angstrom": 1.727, "formation_energy_ev_per_atom": -2.871, "static_dielectric_constant": 6.849, "refractive_index": 1.637, "tauc_gap_ev": 6.205, "bulk_modulus_gpa": 95.574, "shear_modulus_gpa": 48.887, "electronic_dielectric_constant": 2.642, "hse06_gap_between_levels_at_gamma_ev": 5.158, "failures": [], "structure_from_the_learned_potential": {"cubic_cell_side_angstrom": 10.465, "positions_angstrom": {"Al": [[1.088, 10.385, 9.103], [0.609, 4.654, 8.148], [0.546, 6.35, 3.272], [4.536, 9.215, 5.766], [4.597, 3.257, 3.762], [7.553, 0.833, 6.46], [3.717, 9.883, 10.283], [6.549, 10.04, 3.681], [10.079, 2.257, 10.03], [3.726, 8.338, 2.997], [1.752, 3.928, 5.144], [9.585, 6.036, 5.728], [7.543, 2.028, 3.699], [2.413, 1.188, 3.495], [10.27, 2.275, 3.14], [8.065, 7.275, 3.053], [8.829, 3.411, 6.112]], "N": [[7.976, 8.971, 3.583], [9.55, 7.491, 6.942], [7.608, 8.376, 9.039], [0.114, 5.9, 1.444], [0.134, 9.367, 4.893]], "O": [[1.686, 5.954, 8.334], [2.92, 0.044, 8.693], [5.905, 6.976, 0.249], [9.771, 4.701, 7.009], [6.888, 1.345, 10.372], [0.735, 5.281, 4.72], [1.748, 7.602, 3.479], [10.159, 8.076, 9.849], [1.881, 9.804, 0.26], [0.402, 9.662, 7.708], [1.517, 3.54, 6.911], [10.379, 9.281, 2.192], [6.9, 0.852, 4.867], [0.79, 1.699, 8.649], [3.823, 2.374, 7.838], [8.093, 5.012, 5.452], [3.563, 5.777, 0.673], [6.973, 5.961, 3.211], [4.492, 0.531, 0.925], [2.806, 8.784, 5.688], [5.625, 5.497, 5.456], [8.937, 3.067, 4.124], [9.48, 6.793, 3.987], [4.58, 3.924, 2.196], [9.204, 0.841, 3.276], [3.853, 8.325, 1.16], [3.723, 7.339, 9.104], [3.455, 4.367, 4.768], [5.036, 9.208, 3.999], [6.801, 0.483, 8.056], [8.666, 2.529, 9.151], [8.296, 7.385, 1.149], [4.208, 4.924, 8.321], [1.993, 4.012, 1.631], [4.087, 6.804, 3.805], [3.706, 3.284, 10.254], [0.47, 3.954, 9.821], [2.047, 1.065, 6.435], [6.044, 3.192, 8.917], [9.076, 6.058, 9.433], [10.267, 0.531, 0.058], [1.18, 1.14, 2.187], [6.364, 3.452, 4.077], [6.685, 9.421, 1.099], [2.537, 9.846, 3.421], [9.958, 2.005, 6.289], [5.83, 8.655, 6.857], [3.43, 6.451, 6.45], [4.532, 0.333, 6.447], [6.568, 1.024, 2.493], [3.948, 1.722, 3.894], [10.061, 3.057, 1.437], [5.218, 9.395, 9.415], [8.563, 9.942, 6.469], [7.523, 2.514, 6.93], [1.3, 2.537, 4.141]], "Si": [[3.525, 4.223, 1.082], [6.099, 0.518, 0.99], [0.701, 10.35, 1.266], [0.552, 4.327, 0.967], [6.812, 5.017, 4.479], [4.114, 5.892, 5.1], [3.237, 6.181, 8.045], [4.297, 7.086, 0.154], [0.872, 1.994, 7.04], [3.398, 0.908, 7.358], [9.928, 9.14, 6.505], [7.173, 2.028, 8.864], [9.475, 9.702, 3.554], [9.089, 7.538, 8.584], [9.674, 6.811, 0.332], [1.717, 8.889, 4.521], [7.048, 8.128, 0.194], [4.476, 3.433, 8.838], [6.327, 9.298, 8.249]]}}, "structure_relaxed_by_dft": {"cubic_cell_side_angstrom": 10.45, "positions_angstrom": {"Al": [[1.091, 10.366, 9.091], [0.6, 4.655, 8.145], [0.553, 6.343, 3.273], [4.535, 9.194, 5.75], [4.6, 3.241, 3.76], [7.513, 0.817, 6.447], [3.712, 9.864, 10.265], [6.523, 10.029, 3.653], [10.073, 2.252, 10.019], [3.701, 8.319, 2.99], [1.755, 3.922, 5.146], [9.58, 6.025, 5.716], [7.533, 2.028, 3.688], [2.412, 1.194, 3.477], [10.259, 2.27, 3.143], [8.055, 7.261, 3.045], [8.816, 3.404, 6.109]], "N": [[7.952, 8.955, 3.576], [9.548, 7.477, 6.93], [7.598, 8.358, 9.028], [0.124, 5.898, 1.446], [0.126, 9.363, 4.886]], "O": [[1.668, 5.961, 8.322], [2.923, 0.033, 8.677], [5.89, 6.96, 0.264], [9.759, 4.692, 6.998], [6.893, 1.348, 10.34], [0.743, 5.279, 4.722], [1.755, 7.6, 3.473], [10.153, 8.069, 9.838], [1.88, 9.788, 0.26], [0.405, 9.653, 7.694], [1.523, 3.541, 6.912], [10.356, 9.253, 2.186], [6.889, 0.846, 4.848], [0.806, 1.696, 8.65], [3.828, 2.367, 7.827], [8.086, 5.006, 5.446], [3.542, 5.768, 0.676], [6.96, 5.951, 3.202], [4.482, 0.549, 0.903], [2.805, 8.783, 5.68], [5.618, 5.497, 5.459], [8.928, 3.059, 4.133], [9.47, 6.786, 3.98], [4.589, 3.917, 2.199], [9.189, 0.842, 3.272], [3.843, 8.323, 1.157], [3.709, 7.339, 9.092], [3.455, 4.349, 4.761], [5.018, 9.188, 3.982], [6.774, 0.475, 8.042], [8.669, 2.538, 9.134], [8.283, 7.375, 1.147], [4.192, 4.928, 8.303], [1.993, 3.997, 1.65], [4.077, 6.781, 3.785], [3.69, 3.28, 10.239], [0.482, 3.949, 9.814], [2.052, 1.066, 6.422], [6.038, 3.208, 8.911], [9.078, 6.041, 9.421], [10.248, 0.524, 0.054], [1.169, 1.137, 2.184], [6.36, 3.446, 4.082], [6.665, 9.413, 1.102], [2.527, 9.842, 3.406], [9.945, 2.005, 6.292], [5.817, 8.622, 6.84], [3.404, 6.443, 6.43], [4.543, 0.327, 6.433], [6.565, 1.036, 2.476], [3.953, 1.705, 3.883], [10.044, 3.053, 1.446], [5.213, 9.366, 9.405], [8.542, 9.928, 6.476], [7.505, 2.5, 6.937], [1.304, 2.534, 4.14]], "Si": [[3.522, 4.213, 1.091], [6.092, 0.533, 0.971], [0.695, 10.325, 1.264], [0.555, 4.321, 0.975], [6.802, 5.013, 4.477], [4.104, 5.88, 5.088], [3.22, 6.185, 8.03], [4.282, 7.077, 0.158], [0.878, 1.991, 7.038], [3.406, 0.9, 7.345], [9.91, 9.128, 6.498], [7.173, 2.044, 8.825], [9.447, 9.684, 3.55], [9.082, 7.523, 8.568], [9.666, 6.804, 0.337], [1.71, 8.893, 4.517], [7.03, 8.118, 0.194], [4.468, 3.438, 8.824], [6.319, 9.272, 8.234]]}}, "run_times": ["melt and quench on the learned potential PET-MAD-S 1.6 (with VASP's single points, to correct its pressure), 6 runs (97 to 102 atoms): 4,628 to 7,487 s each on 4 vCPUs (AMD EPYC).", "r²SCAN+rVV10 relaxation in VASP, 6 runs (97 to 102 atoms): 222 to 410 s each on 16 vCPUs (AMD EPYC, Intel Xeon).", "r²SCAN response to a field in VASP, 4 runs (97 to 102 atoms): 711 to 1,221 s each on 16 vCPUs (AMD EPYC, Intel Xeon).", "r²SCAN response to a field in VASP (again, by damped steps, as the Born charges had missed their sum rule), 2 runs (97 to 102 atoms): 886 to 1,601 s each on 16 vCPUs (AMD EPYC).", "r²SCAN+rVV10 force constants in VASP, 4 runs (97 to 102 atoms): 492 to 578 s each on 16 vCPUs (AMD EPYC).", "r²SCAN+rVV10 elastic constants in VASP, 5 runs (97 to 102 atoms): 504 to 928 s each on 16 vCPUs (AMD EPYC, Intel Xeon).", "HSE06 levels in VASP, 4 runs (97 to 102 atoms): 73 to 162 s each on 16 vCPUs (AMD EPYC, Intel Xeon).", "r²SCAN optical spectrum in VASP, 4 runs (97 to 102 atoms): 435 to 549 s each on 16 vCPUs (AMD EPYC).", "r²SCAN+rVV10 elastic constants in VASP, with no result: 918 s on 16 vCPUs (Intel Xeon)."]}